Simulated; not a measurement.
{"formula": "Zr3CoIr2Al3", "space_group": "P-62m", "property": "relaxed structure and formation energy", "method": {"name": "r²SCAN", "program": "dft", "known_error": "On magnetic metals in our tests, it missed measured formation enthalpies by 0.08 eV per atom and volumes by 2% on average. Its competing phases and elements may have used any of our builds. Put on one zero, their energies agreed within 0.13 meV per atom in nine of ten, but about one magnetic run in fifty ended in another state."}, "notes": ["A learned potential took the relaxation's first steps, and DFT finished it. No distortion of lower symmetry was looked for, except any that an order of spins or orbitals brings, so the crystal may be unstable against one.", "The values with spin–orbit coupling rest on a further run, with no atom moved and the spins started along c. All the others leave it out.", "The hull is built from a list of measured and predicted phases of these elements, in the same method. Most of those were relaxed by a learned potential and then loosely by DFT, which in a few left the potential's cell as it was.", "In our tests the cohesive energies of 22 transition metals missed by 0.4 eV per atom on average, and a compound carries its elements' errors in proportion.", "The states at the Fermi level are averaged over about 0.1 eV.", "The formation energy is relative to ω-Zr (lower in r²SCAN than its usual form), ferromagnetic fcc Co (lower in r²SCAN than its usual form), fcc Ir and fcc Al.", "Our list of phases has no other structure of this formula, so none was compared.", "r²SCAN puts the magnetic metals Cr, Fe and Co too low in energy beside many of their compounds, so one that has been made can seem unstable, most of all where that element is among its competing phases. In our tests, the formation energies of CoSb, Co₂P, Zr₂Co, HfCo₂, FeGe, FeSi and Cr₃Si lay about 0.1 to 0.2 eV per atom above measured ones, but those of Pt's alloys with Cr or Fe (CrPt₃, FePt, FePt₃ and Fe₃Pt) lay about as far below.", "r²SCAN can give a metal moments that are too large, or that the real one lacks, and can choose the wrong order."], "structure": {"cell": {"a": 7.078, "c": 3.477}, "sites": [["Zr", "3f", 0.403, 0, 0], ["Co", "1a", 0, 0, 0], ["Ir", "2d", "1/3", "2/3", 0.5], ["Al", "3g", 0.7545, 0, 0.5]], "relaxed_in": "r²SCAN", "before_relaxation": {"source": "a calculated one from the Open Quantum Materials Database", "space_group": "P-62m", "cell": {"a": 7.13, "c": 3.483}, "sites": [["Zr", "3f", 0.4018, 0, 0], ["Co", "1a", 0, 0, 0], ["Ir", "2d", "1/3", "2/3", 0.5], ["Al", "3g", 0.7544, 0, 0.5]]}}, "values": {"formation_energy_eV_per_atom": -0.832, "energy_above_hull_meV_per_atom": 55, "cohesive_energy_eV_per_atom": 6.03, "band_gap_eV": 0.0, "states_at_fermi_level_per_eV_per_atom": 0.44, "unenhanced_sommerfeld_coefficient_mJ_per_K2_per_mol_of_atoms": 1.03, "density_g_per_cm3": 8.78, "volume_Å3_per_atom": 16.76, "magnetic_order": "antiferromagnetic", "kind_of_order_is_decided_in_this_method": true, "net_moment_μB_per_formula_unit": 0.0, "formation_energy_with_spin_orbit_eV_per_atom": -0.832, "band_gap_with_spin_orbit_eV": 0.0, "states_at_fermi_level_with_spin_orbit_per_eV_per_atom": 0.45, "dimensions_of_bonding": 3, "is_polar": false, "nearest_neighbours_Å": {"Co–Al": 2.46, "Ir–Al": 2.72, "Zr–Ir": 2.77}, "neighbours": {"Zr": "4 Ir at 2.77 Å, 1 Co at 2.85 Å, 6 Al at 3.04 Å and 2 Zr at 3.48 Å", "Co": "6 Al at 2.46 Å and 3 Zr at 2.85 Å", "Ir": "3 Al at 2.72 Å and 6 Zr at 2.77 Å", "Al": "2 Co at 2.46 Å (90° apart), 2 Ir at 2.72 Å, 2 Al at 3.01 Å and 6 Zr at 3.04 Å"}, "shortest_distances_of_other_pairs_Å": {"Co–Co": 3.48, "Ir–Ir": 3.48}, "lowest_mixture_of_other_formulas": [{"formula": "Zr6Ir5Al7", "space_group": "P6_3/mcm", "share_of_atoms": 0.75, "formation_energy_eV_per_atom": -1.01, "structure_is_by_analogy": true}, {"formula": "Co2ZrAl", "space_group": "Fm-3m", "share_of_atoms": 0.167, "formation_energy_eV_per_atom": -0.513, "structure_is_from": "the Materials Project"}, {"formula": "Zr2CoIr", "space_group": "Fm-3m", "share_of_atoms": 0.056, "formation_energy_eV_per_atom": -0.649, "structure_is_by_analogy": true}, {"formula": "ZrCo", "space_group": "Pm-3m", "share_of_atoms": 0.028, "formation_energy_eV_per_atom": -0.318, "structure_is_from": "the Materials Project"}], "energy_above_that_mixture_meV_per_atom": 55}, "run_times": {"relaxation_and_ground_state": ["The learned potential PET-OMat, first guess at the structure, which DFT may not use (9 atoms): 10 s on 4 vCPUs (AMD EPYC).", "r²SCAN single point, 10 runs (9 atoms): from 13 s (396 k-points, light settings) to 29 s (396 k-points, spin-polarised, light settings) on 4 vCPUs (AMD EPYC), summing to 3.4 min.", "r²SCAN single point, 8 runs (spin-polarised): from 25 s (18 atoms, 6×6×6 k-mesh, light settings) to 3.2 min (18 atoms, 384 k-points) on 16 vCPUs, summing to 8.0 min.", "r²SCAN relaxation, 2 runs (9 atoms, 297 k-points): 21 s (4 steps) and 24 s (6 steps) on 4 vCPUs (AMD EPYC).", "r²SCAN relaxation, 7 runs: from 14 s (9 atoms, 686 k-points, 6 steps) to 54 s (18 atoms, 128 k-points, spin-polarised, 7 steps) on 16 vCPUs (AMD EPYC), summing to 3.2 min.", "r²SCAN single point with band energies (18 atoms, 384 k-points, bands at 141 k-points, spin-polarised): 3.0 min on 16 vCPUs (AMD EPYC).", "r²SCAN single point with density of states (18 atoms, 75 k-points, 600-point k-mesh for the density of states, spin-polarised): 37 s on 16 vCPUs (AMD EPYC).", "r²SCAN+SOC single point with density of states (18 atoms, 75 k-points, 600-point k-mesh for the density of states): 67 s on 16 vCPUs (AMD EPYC).", "Together these used 4.5 vCPU-hours."]}}